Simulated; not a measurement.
{"formula": "CaHf4Se8", "space_group": "R-3m", "property": "orbital make-up of the electronic states", "method": {"name": "r²SCAN+rVV10, with Löwdin's projections of the states", "program": "our DFT code", "known_error": "In our tests on 61 crystals, our DFT code and VASP agreed within 0.05 eV on a centre and 1 point on a share nine times in ten, but another choice of orbitals often changes a share by 10 to 60% of itself, and typically moves a centre by 0.1 eV, or by 0.3 for an early metal's d and 0.7 for a metal's p."}, "notes": ["Our DFT code projects the states on free atoms' orbitals, made orthogonal by Löwdin's method, and our own script averages over energy, so counts and shares are approximate.", "A shell's centre is the mean energy of the middle 80% of its filled states, over all its element's atoms, and its marks are the means around their 10% and 90% points. Its count includes its share of the bonds, so a formally empty shell has one too.", "Energies are from the Fermi level, and states are counted down to −17 eV. A shell may have gaps between its marks, so its centre is a mean and needn't be a level. Weight in a distant band can pull a mark far out, and the centre too.", "Densities of states are of both spins, and are converged to about 5%, except beside narrow peaks and in dips. Those at the Fermi level are averaged over about 0.1 eV, so beside a steep edge they take in its tail.", "The rest of the states lies in shells that aren't named, such as most elements' outer s, or in no orbital, as between the atoms. Most metals' empty p shells aren't projected on, so their neighbours' counts and shares take in part of that weight.", "The empty d shell of Ca is projected on for the shares, and not for the counts.", "The d shell of Ca is wide enough to take in part of the neighbours' states, so its weight at the Fermi level can be too high.", "These states are calculated without spin–orbit coupling, which would split Hf 5d and Se 4p."], "structure": {"cell": {"a": 7.48, "c": 20.414}, "sites": [["Ca", "3a", 0, 0, 0], ["Hf", "3b", 0, 0, 0.5], ["Hf", "9d", 0.5, 0, 0.5], ["Se", "6c", 0, 0, 0.2437], ["Se", "18h", 0.1634, 0.8366, 0.5782]], "relaxed_in": "r²SCAN+rVV10", "starting_structure": "a calculated one from the Alexandria database"}, "values": {"filled_shells": {"Hf 5d": {"electrons_per_atom": 2.8, "centre_eV": null, "lower_mark_eV": null, "upper_mark_eV": -0.9}, "Se 4p": {"electrons_per_atom": 4.6, "centre_eV": -4.01, "lower_mark_eV": -5.7, "upper_mark_eV": -2.4}}, "states_at_the_fermi_level_per_eV_per_atom": 0.31, "mean_states_per_eV_per_atom_in_ranges_from_the_fermi_level": {"−1.5 to 0 eV": 0.11, "−0.3 to 0 eV": 0.32, "0 to 0.3 eV": 0.34, "0 to 1.5 eV": 0.48}, "shares_at_the_fermi_level_percent": {"Hf 5d": 73, "Se 4p": 17, "Ca 3d": 4, "the rest": 6}, "states_at_the_fermi_level_per_eV_per_atom_of_its_element": {"Ca 3d": 0.15, "Hf 5d": 0.74, "Se 4p": 0.085}}, "ground_state": {"method": "r²SCAN+rVV10", "program": "our DFT code", "energy_above_hull_meV_per_atom": 8, "magnetic_order": "none"}, "notes_on_the_results": {"notes": ["Part of Hf 5d lies far down, among the s bands, which pull its lower mark down to −11.3 eV, and can pull its centre too, which comes out at −4.37 eV, so neither is given as a value.", "Within 1.5 eV of the Fermi level the density of states, per eV and atom and averaged over about 0.1 eV, is highest (0.71) at +0.70 eV. Unaveraged, it is under 0.002, as in a gap or a very light band, from about −1.37 to −0.77 eV."]}, "run_times": {"this_property": ["Our DFT code, r²SCAN+rVV10 single point with density of states, 2 runs (13 atoms, 6×6×6 k-mesh, 11×11×11 k-mesh for the density of states): 44 to 47 s each on 16 vCPUs (AMD EPYC).", "Of these, the runs added for the analysis of the shells (methods run: r²SCAN+rVV10) used 12 vCPU-minutes.", "Of these, the runs added for the analysis of the Fermi level (methods run: r²SCAN+rVV10) used 13 vCPU-minutes.", "A calculation may also rest on runs that weren't added for it."]}}